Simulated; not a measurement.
{"formula": "CsNaTiF6", "space_group": "Pbcm", "property": "refractive index and optical absorption", "method": {"name": "r²SCAN by independent particles, moved to HSE06's gap, without excitons, local fields, phonons or spin–orbit coupling", "program": "dft", "known_error": "In our tests on 54 crystals with direct gaps over 1.2 eV, it missed the refractive index measured below the gap by 3% on average, while Abbe numbers were about a quarter too high, and absorption near the edge was often only half the measured."}, "notes": ["The onsets share the error of HSE06's gap. We have no test on such crystals, and in our tests on other compounds of early transition metals HSE06 was usually wider than the measured gap, mostly an edge of absorption, by 0.4 to 1.0 eV.", "Coordinates of k are in the reciprocal axes of the conventional cell.", "The remaining notes are on the crystal's structure and ground state.", "The gap of a halide in r²SCAN is typically 25 to 35% too narrow, by our tests."], "structure": {"cell": {"a": 6.591, "b": 10.915, "c": 8.315}, "sites": [["Cs", "4c", 0.1675, 0.25, 0], ["Na", "4d", 0.2964, 0.5697, 0.25], ["Ti", "4d", 0.273, 0.9233, 0.25], ["F", "4d", -0.002, 0.4751, 0.25], ["F", "4d", 0.182, 0.7606, 0.25], ["F", "4d", 0.3601, 0.0882, 0.25], ["F", "4d", 0.4522, 0.3771, 0.25], ["F", "8e", 0.2697, 0.5751, 0.5258]], "relaxed_in": "r²SCAN", "starting_structure": "a calculated one from the Materials Cloud three-dimensional crystals database, as copied in the data set Massive Atomic Diversity"}, "values": {"refractive_index_at_long_wavelengths": 1.5, "electronic_permittivity": 2.24, "refractive_index_at_589_nm": 1.51, "refractive_index_at_589_nm_by_polarisation": {"along a": 1.51, "along b": 1.5, "along c": 1.52}, "birefringence_at_long_wavelengths": 0.019, "birefringence_at_589_nm": 0.021, "abbe_number": 57, "onset_of_direct_absorption_at_1_per_μm_eV": 7.21, "onset_above_band_gap_eV": 0.15, "onset_of_direct_absorption_at_10_per_μm_eV": 7.54, "direct_absorption_at_589_nm_per_μm": 0, "efficiency_of_an_ideal_solar_cell_0.5_μm_thick_by_direct_absorption_percent": 0.0}, "ground_state": {"method": "r²SCAN", "program": "dft", "energy_above_hull_meV_per_atom": 0, "magnetic_order": "none"}, "notes_on_the_results": {"notes": ["Every transition is moved up by 1.67 eV, which makes the least direct gap 7.07 eV, as in HSE06. That is also its band gap, to within 0.02 eV.", "The transition across r²SCAN's least direct gap, at the zone-boundary point k = (0.5, 0, 0), is allowed: its Kane energy 2|p|²/m is 1.18 eV, as a mean over polarisations (1.1 along a, 1.1 along b and 1.3 along c). Several states lie at each end, and the Kane energy is summed over those at one end.", "The polarisations' onsets lie close together: their spread, from where one reaches 1 per μm to where all do, is 0.02 eV.", "Up to 14 eV, the mean ε₂, smoothed by 0.1 eV, has 5 peaks, of which the lowest in energy and the most prominent are 4.8 at 7.9 eV, 1.0 at 8.7 eV, 3.1 at 10.5 eV and 3.8 at 11.4 eV."]}, "run_times": {"this_property": ["HSE06 single point with band energies (36 atoms, 12 k-points, bands at 6 k-points): 35 s on 16 vCPUs (AMD EPYC).", "r²SCAN single point with independent-particle optics (36 atoms, 36 k-points, 18-point k-mesh for the optics, 285 bands, k·p interpolation between the k-points): 1.9 min on 4 vCPUs (AMD EPYC).", "r²SCAN single point with independent-particle optics (36 atoms, 36 k-points, 1 k-point for the optics, 94 empty bands): 19 s on 16 vCPUs (AMD EPYC).", "Together these used 22 vCPU-minutes."]}}